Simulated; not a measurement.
{"formula": "Sr2FeRhO6", "space_group": "R-3", "property": "optical response and colour of a metal", "method": {"name": "r²SCAN+U (U = 2.5 eV on Fe)", "program": "dft", "known_error": "In our tests on 21 metals, its reflectance near 633 nm missed the measured one by 4 percentage points in the median, but by 19 to 28 in copper, TiN and AuAl₂, and in an earlier test by 38 in VN."}, "notes": ["The spectrum is that of independent particles, without local fields or spin–orbit coupling. The free electrons' damping isn't calculated, but taken as 0.1 eV. The transitions between bands are smeared by 0.1 eV, and their lifetimes, which would smooth peaks and dips, are left out.", "A reflectance is a flat surface's at normal incidence, and the colour is that of its mirror reflection in daylight. They and ε are means over polarisations. The film is free-standing and has that mean ε, and the sunlight is AM1.5G. The sphere is far smaller than the wavelength, and a value for a range is a mean over photon energy. The dip is the lowest clear local minimum from 390 to 750 nm, and its place is only rough.", "These are the figures of the magnetic order that is given, and can change much with that order. The plasma energy and colour can be far off if the moments are false.", "The lowest plasmon is taken as the first energy at which ε₁ rises through zero with an ε₂ under 2, or under 5 if that zero is sharp. The strongest peak of energy loss can lie far higher.", "The remaining notes are on the crystal's structure and ground state.", "r²SCAN+U can choose the wrong magnetic order, or give one to a crystal that really has none."], "caution": "The crystal's structure or ground state is in some doubt; see the notes after the results.", "structure": {"cell": {"a": 5.559, "c": 13.509}, "sites": [["Sr", "6c", 0, 0, 0.25], ["Fe", "3a", 0, 0, 0], ["Rh", "3b", 0, 0, 0.5], ["O", "18f", 0.0034, 0.4672, 0.2494]], "relaxed_in": "r²SCAN+U (U = 2.5 eV on Fe)", "starting_structure": "a calculated one, made by putting other elements into a structure from the Materials Project or the Crystallography Open Database and relaxing it with the learned potential PET-OMat"}, "values": {"unscreened_plasma_energy_of_free_electrons_eV": 2.26, "polarisation_of_plasmon_and_onset": "none, as they are those of the mean ε", "lowest_plasmon_eV": 0.85, "interband_onset_eV": null, "width_of_clear_window_above_plasmon_eV": 0.13, "reflectance_percent": {"450 nm": 19, "550 nm": 19, "633 nm": 21, "650 nm": 22}, "permittivity_at_633_nm": {"ε1": 3.7, "ε2": 4.1}, "dip_in_reflectance": {"wavelength_nm": 500, "reflectance_percent": 16}, "interband_ε2": {"0.5 eV": 3.0, "0.75 eV": 0.74, "1 eV": 1.1, "1.25 eV": 2.6, "1.5 eV": 5.5, "2 eV": 3.9, "3 eV": 2.6, "5 eV": 2.1}, "colour_CIELAB": {"L*": 50, "a*": 5, "b*": 0, "C*": 5}, "sunlight_absorbed_by_an_opaque_piece_percent": 74, "daylight_through_a_10_nm_film_percent": 69, "width_of_hyperbolic_range_eV": 0.0, "absorption_of_a_small_sphere_in_water_um2_per_um3": {"400 to 700 nm": 9.6, "700 to 1350 nm": 6.0}, "mean_interband_ε2_from_800_to_2500_nm": 2.2}, "ground_state": {"method": "r²SCAN+U", "program": "dft", "energy_above_hull_meV_per_atom": 0, "magnetic_order": "ferromagnetic"}, "notes_on_the_results": {"notes": ["The free electrons' plasma energy is 2.26 eV (2.2 across c and 2.3 along c). With the transitions between bands, the lowest plasmon lies at 0.85 eV, where the mean ε₁ rises through zero and ε₂, with the free electrons' part, is 1.5. By axis, the lowest plasmons are: 0.84 eV across c and 0.88 eV along c.", "Up to 8 eV, the mean ε₂ of the transitions between bands has local peaks of 6.3 at 1.6 eV, 10 at 3.4 eV and 4.5 at 5.9 eV. It is already over 1 at 0.3 eV, the lowest energy that is looked at, so no onset is given. But it falls under 1 higher up. Counting only energies below 5 eV, it stays there longest from 0.68 eV, and that stretch ends at 0.98 eV. It stays under 1 from the plasmon up to 0.98 eV, which is a clear window of 0.13 eV.", "At 633 nm, depending on the polarisation, it reflects 22% across c and 19% along c, a contrast of 3 points.", "Between 0.5 and 5 eV, a small sphere of it in water absorbs with its most prominent peak at 4.44 eV, where its cross-section for each volume is 60 μm² per μm³ and ε is 0.36 + 3.8i. The sphere's plasmon needs ε₁ near −3.5 and a small ε₂.", "The remaining notes are on the crystal's structure and ground state.", "The Rh ions lie on a symmetry axis and, by a rough count from the net moment, may have their d level partly filled. Uniform strains that split it led to no clearly lower state, but no run started from a Jahn–Teller distortion that alternates from ion to ion. So r²SCAN+U could have missed a gap that needs such a distortion, or an order of the orbitals or charges.", "The crystal comes out as a metal with its U, which suits insulators: a U favours moments, and an order of charges or orbitals that would open a gap can be missed.", "The ground state leaves out spin–orbit coupling, which is strong on Rh, and can change or remove the moments, and with them the order and any gap."]}, "run_times": {"this_property": ["r²SCAN+U single point with independent-particle optics (10 atoms, 1,024 k-points, 60 empty bands, spin-polarised): 1.8 h on 16 vCPUs (AMD EPYC)."]}}